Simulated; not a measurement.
{"material": "Hf0.5Zr0.5O2 with La on 6.25% of the cation sites and compensating vacancies on 1.56% of the O sites, as a (001) film at +2% biaxial strain", "series": ["Hf0.5Zr0.5O2 with 2 X on cation sites and 1 anion vacancy, in a cell of 32 formula units, as a (001) film at +2% strain: the element X changes", "Hf0.5Zr0.5O2 with 2 La on cation sites and 1 anion vacancy, in a cell of 32 formula units, as a (001) film: the strain changes", "Fluorite oxides with 2 La on cation sites and 1 anion vacancy, in a cell of 32 formula units, as a (001) film at +2% strain: the host changes", "Hf0.5Zr0.5O2 with 2n La on cation sites and n anion vacancies, in a cell of 32 formula units, as a (001) film at +2% strain: the number n changes"], "method": "Plane-wave PAW DFT in our DFT code, with static nuclei, in a neutral periodic cell of 32 formula units, Hf15Zr15La2O63. Structures were searched with the learned potential PET-MAD, which also proposed the steps, and relaxed on r²SCAN+rVV10's forces at the k-point (¼, ¼, ¼). Values in r²SCAN, PBEsol and LDA are each relaxed again in that functional, on its own lattice, and HSE06's are single points on the r²SCAN+rVV10 structures. Energies, gaps and charges are taken on four k-points that include Γ, after a search for lower electronic states, which also tries spin in the main method, and in the others if the gap is narrow. A gap is between the last filled and the first empty level there, a defect's included. The smooth cutoff is centred at 570 eV, or 510 eV in HSE06. The film is a bulk cell with no surfaces, whose plane is held at this strain from the same composition's stress-free polar phase (positive is tensile). It can stretch and shear out of that plane. The polar phase's long axis is a, its polar and spacer layers alternate along b, and its polar axis is c. Space groups are those of the pure oxides. The starting state was tested for a plateau by relaxing its atoms further, towards 0.001 eV/Å, and then its cell if they moved, and any fall of over 0.5 meV per formula unit was kept. The reversed states and any minimum on a route weren't tested so. The cations are in one fixed quasi-random arrangement. Coordinations are Hoppe's effective ones, with their weighted bond lengths. The dopants' and vacancies' sites aren't searched again in the reversed state, so it can differ in energy. Uniform reversal is a climbing elastic band on which the rows of anions along c are held in step, as is the ions' net shift along a and b. The atoms are otherwise free. A barrier is its top over the starting state. That top wasn't tested for a second unstable direction, so a lower way may lie beside it. The polarisation is half the charge that a reversal moves along c, by Berry phases. Those phases, and the images' and the reversed state's energies, are at (¼, ¼, ¼). The steepest slope is the field along c at which the band's own path would run downhill throughout. Nothing is relaxed in a field, so it only estimates the intrinsic coercive field. Real films switch by nuclei and moving walls, at lower fields. The free path holds no atoms, and its barrier depends on the cell's size. It was searched with PET-MAD, on which its way between the saddles rests. The other methods have only the saddle that is highest in the main one.", "known_errors": ["The checks against measurements give mean differences, for r²SCAN+rVV10 unless another method is named. Our marks were set beforehand. A value's is in brackets, and changes between compositions or stresses have to be within 50% of their size, with 80% going the right way.", "The polarisation by the tetragonal route, against spontaneous ones inferred from Y-doped HfO2 films: 12% off on 3 values (mark 20%). This met our marks.", "That polarisation, against √3 times the remanent one of (111) HfO2 films with Ce, Y or Zr: 2.1 times as large on 5 values (mark 20%); the changes are 46% off; 2 of 2 go the right way. This missed our marks. A remanent value counts only the part of a film that is polar and switches.", "The steepest slope of a uniform reversal's energy against its polarisation, on the route where it's least, against the coercive fields along c of (111) HfO2 films with Ce, Y or Zr: 7.7 times as large on 5 values (mark 50%). This missed our marks. Films switch by nuclei and moving walls.", "Barriers have no measured values. Other dopants weren't checked, nor the effects of vacancies or strain.", "VASP's r²SCAN+rVV10 differs by 4% on 22 barriers (of 74 meV per formula unit on average).", "In undoped crystals, on 24 barriers (of 106 meV per formula unit on average), the differences from the RPA are 5% for r²SCAN+rVV10, 7% for r²SCAN, 5% for PBEsol, 9% for LDA and 12% for HSE06.", "The free path is searched twice, the second time harder, and the lower sound one is kept. ", "Our DFT code warns that the Berry phases' mesh is coarse, but 2×2×4 k-points changed 15 polarisations by 0.3% at most.", "Another quasi-random arrangement of the dopants changed 48 uniform barriers by 11% on average, and 37 meV per formula unit at most."], "doubts": ["Some of these results are doubtful; see the notes after them."], "starting_state": {"r²SCAN+rVV10": {"a_b_c_A": [5.387, 5.167, 5.05], "angles_deg": [89.7, 90.0, 90.0], "volume_per_cation_site_A3": 35.14, "by_element": {"La": {"coordination": 6.6, "bond_A": 2.409, "bader_charge_e": 2.15}, "Hf": {"coordination": 6.5, "bond_A": 2.142, "bader_charge_e": 2.73}, "Zr": {"coordination": 6.4, "bond_A": 2.149, "bader_charge_e": 2.68}, "O": {"coordination": 3.2, "bond_A": 2.152, "bader_charge_e": -1.36}}, "mean_anion_shifts_from_fluorite_A": {"tetragonal_along_a": 0.376, "polar_along_c": 0.251, "antipolar_along_c": 0.259}, "mean_stress_in_the_plane_GPa": 7.5}, "gap_eV": {"r²SCAN+rVV10": 3.87, "HSE06": 4.93}}, "uniform_reversal": {"by the tetragonal structure": {"motion": "The threefold oxygens go back through their fluorite sites, and the same layers end polar.", "barrier_meV_per_formula_unit": {"r²SCAN+rVV10": 56.9, "PBEsol": 53.2, "LDA": 56.8, "HSE06": 53.1}, "polarisation_uC_per_cm2": {"r²SCAN+rVV10": 39.5, "PBEsol": 40.4, "LDA": 43.9}, "reversed_state's_energy_meV_per_formula_unit": {"r²SCAN+rVV10": 37.5, "PBEsol": 33.4, "LDA": 34.5}, "no_field": "In r²SCAN+rVV10, PBEsol and LDA the band takes another way, or is too irregular for one.", "r²SCAN+rVV10": {"tetragonal_minimum": "none, so the band may pass by other structures", "note": "A structure on the way lies below both polar states, so they're only metastable against it.", "anions'_mean_travel_against_the_cations_A": 0.471, "effective_charge_of_an_anion_over_that_travel_e": -1.87, "images": {"charge_switched_uC_per_cm2": [0.0, 5.1, 9.5, 15.1, 20.5, 26.0, 31.0, 36.7, 42.8, 40.6, 39.1, 38.9, 39.3, 39.7, 41.0, 41.0, 40.1, 38.9, 40.7, 48.9, 51.2, 55.9, 61.9, 68.0, 73.3, 79.0], "energy_meV_per_formula_unit": [0.0, 4.6, 12.6, 18.2, 16.7, 9.0, -1.1, -14.7, -21.1, -7.8, 4.3, 16.7, 27.8, 35.2, 37.6, 35.8, 40.2, 47.5, 54.0, 56.3, 56.7, 56.6, 54.1, 47.3, 40.9, 37.5], "largest_force_left_eV_per_A": 0.08}}, "top": {"r²SCAN+rVV10": {"a_b_c_A": [5.387, 5.167, 5.063], "angles_deg": [91.4, 89.0, 90.0], "volume_per_cation_site_A3": 35.22, "by_element": {"La": {"coordination": 7.0, "bond_A": 2.401, "bader_charge_e": 2.14}, "Hf": {"coordination": 5.8, "bond_A": 2.116, "bader_charge_e": 2.73}, "Zr": {"coordination": 6.0, "bond_A": 2.137, "bader_charge_e": 2.69}, "O": {"coordination": 3.0, "bond_A": 2.136, "bader_charge_e": -1.36}}, "mean_anion_shifts_from_fluorite_A": {"tetragonal_along_a": 0.333, "polar_along_c": -0.054, "antipolar_along_c": -0.063}, "mean_stress_in_the_plane_GPa": 5.8}, "gap_eV": {"r²SCAN+rVV10": 3.95, "HSE06": 5.04}}}, "with the layers changing roles": {"motion": "The spacer layers turn polar as the polar ones turn into spacers. Halfway is the Pbcn structure, or the tetragonal one where the antipolar shift vanishes.", "no_band_to_a_reversed_state": "In r²SCAN+rVV10 the reversed state relaxed to a structure nearer to the monoclinic phase. It ended 0.16 Å rms from the pure monoclinic phase, with 0 atoms over 0.7 Å from its sites, and 20% of the way to the tetragonal phase."}, "across the cation planes": {"motion": "The threefold oxygens go on through a plane of cations, by the Pbcm structure. That moves charge the opposite way to the other two routes.", "barrier_meV_per_formula_unit": {"r²SCAN+rVV10": 145.7, "r²SCAN": 162.9, "PBEsol": 146.4, "LDA": 135.8, "HSE06": 180.8}, "polarisation_uC_per_cm2": {"r²SCAN+rVV10": 68.7, "r²SCAN": 71.2, "PBEsol": 68.7, "LDA": 66.9}, "steepest_slope_as_a_field_there_and_back_MV_per_cm": {"r²SCAN+rVV10": [15.7, 15.2], "r²SCAN": [16.5, 16.3], "PBEsol": [15.8, 15.6], "LDA": [15.8, 15.3]}, "reversed_state's_energy_meV_per_formula_unit": {"r²SCAN+rVV10": 7.4, "r²SCAN": 8.0, "PBEsol": 6.6, "LDA": 5.9}, "r²SCAN+rVV10": {"anions'_mean_travel_against_the_cations_A": 0.734, "effective_charge_of_an_anion_over_that_travel_e": -2.09, "images": {"charge_switched_uC_per_cm2": [0.0, 8.0, 18.4, 32.1, 50.0, 70.3, 88.1, 104.6, 118.6, 129.5, 137.5], "energy_meV_per_formula_unit": [0.0, 8.4, 41.1, 83.9, 126.8, 145.6, 130.6, 91.0, 45.2, 15.5, 7.4], "largest_force_left_eV_per_A": 0.03}}, "top": {"r²SCAN+rVV10": {"a_b_c_A": [5.387, 5.167, 4.907], "angles_deg": [90.3, 89.9, 90.0], "volume_per_cation_site_A3": 34.15, "by_element": {"La": {"coordination": 6.9, "bond_A": 2.44, "bader_charge_e": 2.14}, "Hf": {"coordination": 6.4, "bond_A": 2.14, "bader_charge_e": 2.72}, "Zr": {"coordination": 6.3, "bond_A": 2.158, "bader_charge_e": 2.67}, "O": {"coordination": 3.1, "bond_A": 2.146, "bader_charge_e": -1.35}}, "mean_anion_shifts_from_fluorite_A": {"tetragonal_along_a": 0.352, "polar_along_c": 0.61, "antipolar_along_c": 0.61}, "mean_stress_in_the_plane_GPa": 8.9}, "gap_eV": {"r²SCAN+rVV10": 3.73, "HSE06": 4.82}}}}, "easiest_uniform_route": {"r²SCAN+rVV10": "by the tetragonal structure", "PBEsol": "by the tetragonal structure", "LDA": "by the tetragonal structure", "HSE06": "by the tetragonal structure"}, "lowest_free_path_found": {"search": "PET-MAD relaxed 8 paths, towards 2 reversed states. The one that was kept, by its r²SCAN+rVV10 top, began as the route across the cation planes, taken by single rows of oxygen. It has 9 high summits in PET-MAD, of which r²SCAN+rVV10 refined 1.", "barrier_meV_per_formula_unit": {"r²SCAN+rVV10": 38.8, "r²SCAN": 37.2, "PBEsol": 29.6, "LDA": 33.3, "HSE06": 36.0}, "PET-MAD": {"deepest_well_on_the_way_under_both_polar_states_meV_per_formula_unit": 26}, "r²SCAN+rVV10": {"barrier_eV_per_cell": 1.24, "barrier_over_the_lowest_uniform_one": 0.68, "rows_of_oxygen_at_the_top": {"under a fifth of the way": 3, "on their way": 5, "over four fifths of the way": 0}}, "top": {"r²SCAN+rVV10": {"a_b_c_A": [5.387, 5.167, 5.113], "angles_deg": [96.0, 90.2, 90.0], "volume_per_cation_site_A3": 35.39, "by_element": {"La": {"coordination": 6.2, "bond_A": 2.386, "bader_charge_e": 2.14}, "Hf": {"coordination": 6.7, "bond_A": 2.146, "bader_charge_e": 2.73}, "Zr": {"coordination": 6.4, "bond_A": 2.153, "bader_charge_e": 2.67}, "O": {"coordination": 3.3, "bond_A": 2.154, "bader_charge_e": -1.35}}, "mean_anion_shifts_from_fluorite_A": {"tetragonal_along_a": 0.316, "polar_along_c": 0.519, "antipolar_along_c": 0.515}, "mean_stress_in_the_plane_GPa": 8.1}, "gap_eV": {"r²SCAN+rVV10": 3.93, "HSE06": 4.98}}}, "changes": {"from": "Hf0.5Zr0.5O2 with La on 6.25% of the cation sites and compensating vacancies on 1.56% of the O sites, as a (001) film at 0% biaxial strain", "the barrier to uniform reversal by the tetragonal structure, in meV per formula unit": {"r²SCAN+rVV10": 0.1, "PBEsol": 1.6, "LDA": 6.4, "HSE06": 2.0, "methods_agree_on_the_sign": "too close to tell among these, but there is no value in r²SCAN"}, "the barrier to uniform reversal across the cation planes, in meV per formula unit": {"r²SCAN+rVV10": 6.5, "r²SCAN": 12.7, "PBEsol": 5.4, "LDA": -2.7, "HSE06": 13.6, "methods_agree_on_the_sign": "no"}, "the polarisation that reverses by the tetragonal structure, in μC/cm²": {"r²SCAN+rVV10": -7.2, "PBEsol": -6.7, "LDA": -4.2, "methods_agree_on_the_sign": "yes among these, but there is no value in r²SCAN"}, "the polarisation that reverses across the cation planes, in μC/cm²": {"r²SCAN+rVV10": 3.1, "r²SCAN": 4.2, "PBEsol": 2.8, "LDA": 1.2, "methods_agree_on_the_sign": "yes"}}, "r²SCAN+rVV10_structure_at_the_top_by_the_tetragonal_structure": {"cell_A": [[10.773, 0.0, 0.0], [0.0, 10.335, 0.0], [0.185, -0.242, 10.122]], "fractional_positions": {"La": "0.9896 0.0021 0.0219; 0.2574 0.4997 0.2682", "Hf": "0.9977 0.9919 0.5230; 0.9942 0.2520 0.7714; 0.0052 0.4895 0.5239; 0.0109 0.7434 0.2752; 0.2385 0.2399 0.5266; 0.2379 0.7401 0.5237; 0.5124 0.2442 0.2755; 0.4947 0.2512 0.7657; 0.5201 0.5132 0.0080; 0.5081 0.5007 0.5157; 0.5110 0.7444 0.2716; 0.7559 0.0094 0.7637; 0.7325 0.2537 0.0265; 0.7412 0.2531 0.5222; 0.7316 0.7711 0.0067", "Zr": "0.0052 0.2457 0.2787; 0.0004 0.5041 0.0228; 0.9981 0.7417 0.7747; 0.2467 0.0010 0.2775; 0.2572 0.9973 0.7676; 0.2324 0.2386 0.0093; 0.2604 0.5024 0.7761; 0.2419 0.7629 0.0186; 0.4924 0.0105 0.0171; 0.4980 0.9961 0.5134; 0.4927 0.7532 0.7635; 0.7561 0.0106 0.2772; 0.7613 0.5129 0.2672; 0.7630 0.5084 0.7711; 0.7431 0.7491 0.5164", "O": "0.1487 0.1293 0.1538; 0.0955 0.1128 0.3969; 0.1559 0.1011 0.6375; 0.1080 0.1418 0.8875; 0.0946 0.3673 0.1356; 0.1495 0.3548 0.3989; 0.0901 0.3547 0.6375; 0.1618 0.3821 0.8935; 0.1504 0.6318 0.1360; 0.1000 0.6213 0.4038; 0.1581 0.6051 0.6441; 0.0969 0.6272 0.8943; 0.1023 0.8662 0.1509; 0.1637 0.8651 0.3935; 0.0824 0.8510 0.6299; 0.1510 0.8713 0.8801; 0.3924 0.1748 0.1376; 0.3502 0.1324 0.3973; 0.4058 0.1125 0.6515; 0.3469 0.1243 0.8932; 0.4200 0.3844 0.3789; 0.3416 0.3608 0.6437; 0.4091 0.3847 0.9003; 0.4148 0.6247 0.1390; 0.3663 0.6480 0.4032; 0.4098 0.6086 0.6506; 0.3487 0.6361 0.8927; 0.3348 0.9102 0.1217; 0.4140 0.8939 0.3680; 0.3409 0.8631 0.6372; 0.4012 0.8841 0.8832; 0.6403 0.1198 0.1479; 0.6039 0.1205 0.3993; 0.6525 0.1259 0.6484; 0.5874 0.1513 0.9041; 0.5774 0.3720 0.1352; 0.6655 0.3675 0.3824; 0.5897 0.3654 0.6331; 0.6615 0.3947 0.8951; 0.6605 0.6290 0.1410; 0.6072 0.6193 0.3934; 0.6581 0.6182 0.6421; 0.6006 0.6476 0.8927; 0.5746 0.8633 0.1237; 0.6577 0.8665 0.3794; 0.5869 0.8644 0.6290; 0.6432 0.9023 0.8874; 0.8785 0.1513 0.1546; 0.8506 0.1338 0.4034; 0.9081 0.1201 0.6500; 0.8367 0.1458 0.8872; 0.8328 0.3948 0.1230; 0.9109 0.3909 0.3816; 0.8452 0.3735 0.6374; 0.9145 0.3940 0.8783; 0.9115 0.6274 0.1519; 0.8532 0.6396 0.3918; 0.9077 0.6199 0.6436; 0.8463 0.6343 0.8982; 0.8236 0.8842 0.1354; 0.9149 0.8906 0.3723; 0.8343 0.8889 0.6195; 0.8809 0.8730 0.8689"}}, "notes_on_the_results": {"doubts": ["In r²SCAN, the reversed state of the route by the tetragonal structure relaxed to a structure nearer to the monoclinic phase. It ended 0.14 Å rms from the pure monoclinic phase, with 0 atoms over 0.7 Å from its sites, and 14% of the way to the tetragonal phase."]}, "run_times": ["tighter r²SCAN+rVV10 relaxations of the phases in our DFT code, 5 runs (95 atoms): 79 to 761 s each on 8 vCPUs (AMD EPYC, Intel Xeon).", "one route's r²SCAN+rVV10 relaxations and elastic bands in our DFT code, with starts and steps from PET-MAD, 3 runs (95 atoms): 847 to 9,425 s each on 8 vCPUs (Intel Xeon).", "a search for paths with PET-MAD, and its r²SCAN+rVV10 saddles in our DFT code, 2 runs (95 atoms): 1,819 to 2,712 s each on 16 vCPUs (Intel Xeon).", "r²SCAN+rVV10 single points in our DFT code, with a search for lower electronic states and Bader charges (95 atoms): 1,802 s on 8 vCPUs (AMD EPYC).", "the phases, bands and saddle relaxed again in r²SCAN, in our DFT code, with steps from PET-MAD (95 atoms): 1,457 s on 8 vCPUs (Intel Xeon).", "tighter r²SCAN relaxations of the phases in our DFT code (95 atoms): 202 s on 8 vCPUs (AMD EPYC).", "r²SCAN single points in our DFT code, with a search for lower electronic states (95 atoms): 600 s on 8 vCPUs (AMD EPYC).", "the phases, bands and saddle relaxed again in PBEsol, in our DFT code, with steps from PET-MAD (95 atoms): 1,657 s on 8 vCPUs (Intel Xeon).", "tighter PBEsol relaxations of the phases in our DFT code (95 atoms): 172 s on 8 vCPUs (AMD EPYC).", "PBEsol single points in our DFT code, with a search for lower electronic states (95 atoms): 159 s on 8 vCPUs (AMD EPYC).", "the phases, bands and saddle relaxed again in LDA, in our DFT code, with steps from PET-MAD (95 atoms): 1,834 s on 8 vCPUs (AMD EPYC).", "tighter LDA relaxations of the phases in our DFT code (95 atoms): 730 s on 8 vCPUs (Intel Xeon).", "LDA single points in our DFT code, with a search for lower electronic states (95 atoms): 209 s on 8 vCPUs (Intel Xeon).", "HSE06 single points in our DFT code, with a search for lower electronic states (95 atoms): 62 s on one H100.", "r²SCAN+rVV10 single points in our DFT code, with a search for lower electronic states and Berry phases (95 atoms): 2,496 s on 8 vCPUs (Intel Xeon).", "r²SCAN single points in our DFT code, with a search for lower electronic states and Berry phases (95 atoms): 806 s on 8 vCPUs (Intel Xeon).", "PBEsol single points in our DFT code, with a search for lower electronic states and Berry phases (95 atoms): 923 s on 8 vCPUs (Intel Xeon).", "LDA single points in our DFT code, with a search for lower electronic states and Berry phases (95 atoms): 798 s on 8 vCPUs (Intel Xeon)."]}